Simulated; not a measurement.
{"formula": "Sr3MgRu2O9", "space_group": "P2_1/c", "property": "refractive index and optical absorption", "method": {"name": "r²SCAN by independent particles, moved to HSE06's gap, without excitons, local fields, phonons or spin–orbit coupling", "program": "dft", "known_error": "We have no test on magnets, and in our tests on 54 other crystals with direct gaps over 1.2 eV, it missed the refractive index measured below the gap by 3% on average."}, "notes": ["The onsets share the error of HSE06's gap. In our one test on a magnet of a 4d or 5d metal HSE06's gap was about 2 eV wider than the measured one, and in 44 magnetic insulators of 3d metals it missed by 0.7 eV on average.", "The remaining notes are on the crystal's structure and ground state.", "r²SCAN can choose the wrong magnetic order, or give one to a crystal that really has none."], "caution": "Some of these results are doubtful; see the notes after them.", "structure": {"cell": {"a": 13.658, "b": 5.549, "c": 9.631, "beta": 90.33}, "sites": [["Sr", "4e", 0.0821, 0.0079, 0.666], ["Sr", "4e", 0.2496, 0.508, 0.5002], ["Sr", "4e", 0.4192, 0.0089, 0.3326], ["Mg", "2a", 0, 0, 0], ["Mg", "2b", 0.5, 0, 0], ["Ru", "4e", 0.1646, 0.4997, 0.8334], ["Ru", "4e", 0.3354, 0.5005, 0.1668], ["O", "4e", 0.0726, 0.0016, 0.1855], ["O", "4e", 0.0903, 0.7305, 0.9324], ["O", "4e", 0.0983, 0.245, 0.9241], ["O", "4e", 0.2373, 0.7358, 0.2377], ["O", "4e", 0.2464, 0.2368, 0.2289], ["O", "4e", 0.2659, 0.5023, 0.9834], ["O", "4e", 0.3992, 0.4979, 0.3419], ["O", "4e", 0.416, 0.744, 0.6046], ["O", "4e", 0.4244, 0.2303, 0.596]], "relaxed_in": "r²SCAN", "starting_structure": "a guess, made by putting other elements into another crystal's structure, and relaxing or resizing it with learned potentials"}, "values": {"refractive_index_at_long_wavelengths": 2.42, "electronic_permittivity": 5.86, "refractive_index_at_589_nm": 2.67, "refractive_index_at_589_nm_by_polarisation": {"along b": 2.64, "perpendicular to the ab plane": 2.64, "along a": 2.72}, "birefringence_at_long_wavelengths": 0.041, "birefringence_at_589_nm": 0.084, "abbe_number": null, "onset_of_direct_absorption_at_1_per_μm_eV": 2.7, "onset_above_band_gap_eV": 0.13, "onset_of_direct_absorption_at_10_per_μm_eV": 2.97, "direct_absorption_at_589_nm_per_μm": 0, "efficiency_of_an_ideal_solar_cell_0.5_μm_thick_by_direct_absorption_percent": 8.6}, "ground_state": {"method": "r²SCAN", "program": "dft", "energy_above_hull_meV_per_atom": 0, "magnetic_order": "antiferromagnetic"}, "notes_on_the_results": {"notes": ["Every transition is moved up by 1.32 eV, which makes the least direct gap 2.57 eV, as in HSE06. That is also its band gap.", "The transition across r²SCAN's least direct gap, at Γ, is forbidden or nearly so: its Kane energy 2|p|²/m is under 0.01 eV. The first transition at that point whose mean Kane energy is 1 eV or more lies 1.55 eV higher.", "Some polarisation reaches 1 per μm at 2.66 eV, and at 2.75 eV all of them do, a spread of 0.10 eV. The first polarisation lies at 25° from a and the last at 14° from c, 79° apart.", "Up to 10 eV, the mean ε₂, smoothed by 0.1 eV, has peaks of 11 at 3.1 eV, 7.1 at 4.3 eV, 6.1 at 6.2 eV and 5.3 at 7.9 eV.", "The mean index rises by 0.3221 from 656 to 486 nm, for an Abbe number of 5.2, which doesn't count, since the crystal absorbs at or near those wavelengths.", "Sunlight (AM1.5G) offers 5.4 mA/cm² above the band gap of 2.57 eV, of which a film 500 nm thick on a mirror, with no reflection at its front, absorbs 4.1. With only the radiative loss of a perfect absorber with that gap, a film's efficiency would be 8.6%. That is as uncertain as the absorption near the edge.", "The shift exceeds the gap that it corrects, so the strength of the absorption near the edge is uncertain. Where that absorption is strong, the index is uncertain too, even at long wavelengths. In a magnet one shift for all transitions is crude, and those within an ion's own shell, which colour many such crystals, are missing.", "The remaining notes are on the crystal's structure and ground state.", "Without a U, the gap in r²SCAN of a compound with moments on an open d shell can be several times too narrow.", "The ground state leaves out spin–orbit coupling, which is strong on Ru, and can change or remove the moments, and with them the order and any gap."]}, "run_times": {"this_property": ["HSE06 single point with band energies (60 atoms, 8 k-points, bands at 4 k-points, spin-polarised): 1.9 min on 32 vCPUs (AMD EPYC).", "r²SCAN single point with independent-particle optics (60 atoms, 60 k-points, 30-point k-mesh for the optics, 515 bands, k·p interpolation between the k-points, spin-polarised): 6.5 min on 16 vCPUs (AMD EPYC).", "r²SCAN single point with independent-particle optics (60 atoms, 60 k-points, 1 k-point for the optics, 174 empty bands, spin-polarised): 7.2 min on 16 vCPUs (AMD EPYC).", "Together these used 4.7 vCPU-hours."]}}